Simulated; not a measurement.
{"formula": "AgNbO3", "space_group": "Pbcm", "property": "relaxed structure and ground state", "method": {"name": "vdW-DF2", "program": "VASP 6.6.1", "in_general": "The crystal is relaxed with density functional theory in VASP, a plane-wave PAW code, using vdW-DF2, a nonlocal van der Waals functional, with spin. DFT starts from a learned potential's guess (PET-MAD or PET-OMat) where that lies near the starting structure, and from the starting structure too where the guess goes far. A few collinear magnetic orders are tried wherever a moment survives, and the relaxation keeps the starting symmetry unless such an order lowers it. All this is at 0 K, for perfectly ordered crystals, without zero-point energy, spin–orbit coupling or a Hubbard U. VASP gives the energies, forces and stresses, and our own optimiser moves the atoms and the cell, with the stress corrected for the finite cutoff."}, "values": {"volume_Å3_per_atom": 13.34, "density_g_per_cm3": 6.19, "formation_energy_eV_per_atom": -2.19, "band_gap_eV": 2.0, "least_direct_gap_eV": 2.04, "magnetic_order": "none"}, "structure": {"cell": {"a": 5.753, "b": 5.819, "c": 15.937}, "sites": [["Ag", "4c", 0.2402, 0.25, 0], ["Ag", "4d", 0.2378, 0.2192, 0.25], ["Nb", "8e", 0.257, 0.716, 0.125], ["O", "4c", 0.8038, 0.25, 0], ["O", "4d", 0.2989, 0.7708, 0.25], ["O", "8e", 0.0422, 0.0289, 0.6386], ["O", "8e", 0.4657, 0.0413, 0.1115]], "relaxed_in": "vdW-DF2", "starting_structure": "a measured one from the Crystallography Open Database", "before_relaxation": {"space_group": "Pbcm", "cell": {"a": 5.546, "b": 5.603, "c": 15.636}, "sites": [["Ag", "4c", 0.2445, 0.25, 0], ["Ag", "4d", 0.2423, 0.2274, 0.25], ["Nb", "8e", 0.2548, 0.7234, 0.125], ["O", "4c", 0.8043, 0.25, 0], ["O", "4d", 0.3022, 0.7664, 0.25], ["O", "8e", 0.0334, 0.0273, 0.6387], ["O", "8e", 0.4662, 0.0364, 0.1113]]}}, "measured": ["Measured at 292 K: a = 5.546 Å, b = 5.603 Å and c = 15.636 Å (Fábry et al., Acta Crystallographica C, 2000; COD 1100916). The relaxed volume is 9.8% larger. In the measured cell, the relaxed fractional coordinates put every atom within 0.06 Å of its measured place."], "notes_on_the_results": {"notes": ["Relaxed AgNbO₃: space group Pbcm, 40 atoms in the primitive cell, 13.34 Å³ per atom, 6.19 g/cm³", "Neighbours: Ag1 has 9 O at 2.51 to 2.98 Å [3 more O at 3.19 to 3.24 Å]. Ag2 has 8 O at 2.56 to 2.80 Å [1 more O at 3.10 Å]. Nb has 6 O at 1.90 to 2.28 Å [NbO₆ octahedron, uneven bonds, angles 82 to 99°]. O1 has 2 Nb at 2.03 Å (160° apart) and 3 Ag (1 at 2.51 and 2 at 2.92 Å). O2 has 2 Nb at 2.03 Å (157° apart) and 2 Ag at 2.63 and 2.68 Å. O3 and O4 have 2 Nb (1 at 1.90 and 1 at 2.25 to 2.28 Å) (152 to 165° apart) and 3 Ag at 2.51 to 2.98 Å. The shortest Ag–Nb distance is 3.37 Å, Nb–Nb 3.98 Å and Ag–Ag 3.99 Å.", "Formation energy: −2.190 eV per atom, from fcc Ag (space group Fm-3m), bcc Nb (space group Im-3m) and O₂ molecules.", "Magnetism: no moments survive from a start with parallel spins.", "Band gap (vdW-DF2): 2.00 eV, indirect, from a point near k = (0.39, 0.13, 0) to the zone-boundary point k = (0.5, 0.5, 0). The least direct gap is 2.04 eV, at a point near k = (0.48, 0.46, 0). Here k is in the reciprocal axes of the conventional cell."]}, "run_times": {"this_calculation": ["The learned potential PET-MAD, first guess at the structure, which DFT may not use (40 atoms): 9 s on 4 vCPUs (AMD EPYC).", "VASP, vdW-DF2 single point, 2 runs (40 atoms): 22 min (36 k-points) and 24 min (12 k-points, spin-polarised, light settings) on 32 vCPUs (AMD EPYC).", "The learned potential PET-OMat, finite-difference Hessian to precondition DFT's relaxation (40 atoms): 15 s on 4 vCPUs (AMD EPYC).", "VASP, vdW-DF2 relaxation (40 atoms, 12 k-points, 7 steps): 28 min on 32 vCPUs (AMD EPYC).", "VASP, vdW-DF2 single point with band energies (40 atoms, 18 k-points, bands at 149 k-points): 46 min on 32 vCPUs (AMD EPYC).", "Together these used 64 vCPU-hours."]}}